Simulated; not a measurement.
{"formula": "Ti4MnN2", "space_group": "Cmcm", "property": "Bader charges", "method": {"name": "r²SCAN, with Bader's analysis of the density", "program": "our DFT code", "known_error": "In our tests on over 100 crystals, our DFT code's and VASP's mean charges of an element differed by 0.01 e in the median, and by about 0.3 e at most, in perchlorates, where our DFT code's match a calculation with all the electrons."}, "notes": ["Sites are numbered by element in the order of the structure's list, and are given only where an element's atoms differ by 0.05 e or more.", "A Bader charge is not an oxidation state: in a salt it's usually smaller, and in an alloy it also counts how the atoms share the space.", "Our own script averages the atoms' charges, and gives any maximum of the density on a bond between two like atoms of a non-metal or metalloid to those atoms.", "Electrons between the atoms, as in an electride, count as an atom's unless the density has a maximum there.", "The remaining notes are on the crystal's structure and ground state.", "r²SCAN can give a metal moments that are too large, or that the real one lacks, and can choose the wrong order."], "values": {"mean_charges_e": {"Ti": 1.35, "Mn": -1.7, "N": -1.85}, "charges_of_unlike_sites_e": {"Ti1": 1.57, "Ti2": 1.03, "Ti3": 1.4}, "mean_basin_volumes_Å3": {"Ti": 10.1, "Mn": 20.4, "N": 11.6}}, "structure": {"cell": {"a": 3.019, "b": 10.266, "c": 10.829}, "sites": [["Ti", "4a", 0, 0, 0], ["Ti", "4c", 0, 0.4237, 0.25], ["Ti", "8f", 0, 0.2662, 0.6078], ["Mn", "4c", 0, 0.1073, 0.25], ["N", "8f", 0, 0.3655, 0.0581]], "relaxed_in": "r²SCAN", "starting_structure": "a calculated one from the Alexandria database"}, "ground_state": {"method": "r²SCAN", "program": "our DFT code", "energy_above_hull_meV_per_atom": 82, "magnetic_order": "antiferromagnetic"}, "run_times": {"this_property": ["Our DFT code, r²SCAN single point with Bader charges (28 atoms, 288 k-points, spin-polarised): 2.4 min on 16 vCPUs (AMD EPYC)."]}}